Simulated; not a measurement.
{"formula": "Na3WF8", "space_group": "C2/c", "property": "band gap", "method": {"name": "HSE06, without phonons or spin–orbit coupling", "program": "dft", "known_error": "In our one test on a magnet of a 4d or 5d metal HSE06's gap was about 2 eV wider than the measured one, and in 44 magnetic insulators of 3d metals it missed by 0.7 eV on average."}, "notes": ["The least direct gap is taken within one spin.", "HSE06's band edges were sought on its k-mesh, at points where the ground state's bands lie at or near their edges, and where its own levels pointed to a narrower gap. So a place that symmetry doesn't fix is usually taken from those bands, and is only rough.", "Excitations within a partly filled d shell can absorb light far below this gap.", "Spin–orbit coupling, which is left out, may change this gap.", "An atomic sphere holds only a third to three quarters of a 4d or 5d ion's spin.", "Coordinates of k are in the reciprocal axes of the conventional cell.", "The remaining notes are on the crystal's structure and ground state.", "The gap in r²SCAN+U may be too narrow, but a U on Mo or W can also open a gap in a crystal that is really a metal.", "The magnetic orders were compared without spin–orbit coupling, which is strong on W, and can change which is lowest.", "r²SCAN+U can choose the wrong magnetic order, or give one to a crystal that really has none.", "A U can give moments to a compound with one d electron that really has none, as it does the metal SrVO₃, and VO₂, whose ions really pair."], "caution": "The crystal's structure or ground state is in some doubt; see the notes after the results.", "values": {"band_gap_eV": 3.4, "gap_type": "between opposite spins", "valence_top_at": "zone-boundary point k = (0.5, 0.5, −0.5)", "conduction_bottom_at": "zone-boundary point k = (1, 0, 0)", "least_direct_gap_eV": 3.85, "least_direct_gap_at": "near k = (0, 0.5, 0)", "band_gap_with_spin_orbit_eV": null, "sizes_of_the_largest_moments_within_atomic_spheres_μB": {"W": 0.5}}, "structure": {"cell": {"a": 11.446, "b": 5.3, "c": 11.13, "beta": 120.48}, "sites": [["Na", "4c", 0.25, 0.25, 0], ["Na", "8f", 0.1341, 0.243, 0.6004], ["W", "4e", 0, 0.3166, 0.25], ["F", "8f", 0.0591, 0.4696, 0.9202], ["F", "8f", 0.0641, 0.1323, 0.1397], ["F", "8f", 0.1568, 0.112, 0.3905], ["F", "8f", 0.1662, 0.4889, 0.7846]], "relaxed_in": "r²SCAN+U (U = 3 eV on W)", "starting_structure": "a guess, made by putting other elements into another crystal's structure, and relaxing or resizing it with learned potentials"}, "ground_state": {"method": "r²SCAN+U", "program": "dft", "energy_above_hull_meV_per_atom": 0, "band_gap_eV": 3.74, "band_gap_with_spin_orbit_eV": 3.61, "magnetic_order": "ferromagnetic", "kind_of_order_is_decided_in_this_method": false}, "notes_on_the_results": {"notes": ["The valence top is in the majority spin, and the conduction bottom in the other.", "HSE06 with spin–orbit coupling isn't set up here for magnets. The change that the coupling makes in r²SCAN+U would leave a gap of 3.27 eV, but what it does to this partly filled shell there needn't hold in HSE06.", "The remaining notes are on the crystal's structure and ground state.", "The magnetic order is undecided, since the lowest states are too close to rank with confidence.", "The gap depends on the order: in r²SCAN+U and on the same k-points, another state, with opposed spins and no net moment, has a gap that is 0.09 eV wider."]}, "run_times": {"this_property": ["HSE06 single point with band energies, 2 runs (24 atoms, 24 k-points, bands at 4 k-points, spin-polarised): 99 s to 2.1 min each on 16 vCPUs (Intel Xeon).", "PBEsol+U single point, 2 runs (24 atoms, 12 k-points, spin-polarised): 7 to 9 s each on 4 vCPUs (Intel Xeon).", "PBEsol+U search for the lowest filling of the orbitals (24 atoms, 12 k-points, spin-polarised, light settings): 47 s on 4 vCPUs (Intel Xeon).", "Together these used 64 vCPU-minutes."]}}